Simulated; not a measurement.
{"material": "amorphous AlN", "defect": "interstitial Li", "method": "These results are calculated by density functional theory, in the hybrid HSE06 unless a key names another functional. The film is modelled by 6 periodic cells, with no surface, which were chosen from 12 for a low energy and a wide gap. First the learned potential PET-MAD-S 1.6 quenched them from the melt at about 100 K/ps, with springs to keep hot anions from pairing. r²SCAN then aged each by keeping whichever of over 100 local disturbances lowered it, and r²SCAN+rVV10 relaxed it to zero stress. Plain r²SCAN then relaxed its atoms once more. Each site is a random hollow of a cell. The film only relaxes about the defect, and isn't melted or annealed with it, so an impurity that was there during growth may be bonded otherwise. The search can move the defect by a bond or more, and to another place at each charge. Our plane-wave PAW DFT code relaxed each charge at fixed volume and spin, first in r²SCAN (500 eV) from distorted starts and from the neighbouring charges' structures, and then in HSE06 (450 eV) from the best of those, at the k-point (¼, ¼, ¼), with Γ too for the band edges. Spin–orbit coupling and zero-point motion are left out. Charged cells have Kumagai and Oba's correction, and vertical levels that of Gake et al., both in our own code, with the film's dielectric constants from perturbation theory in r²SCAN, at Γ in one to three of its cells.", "known_error": "In our tests, mostly on vacancies, H and main-group guests in oxides and nitrides, a site's thermodynamic level in HSE06 moved by 0.05 eV in VASP at the same structures (root mean square), by 0.2 in a cell four times as large, and by 0.2 with 60% more starts, which moved a mean of six sites by 0.1. Most hardly moved, and a few by 1 eV or more. Those starts moved HSE06's vertical levels by 0.4 eV, and formation energies in both HSE06 and r²SCAN by 0.2, apart from two sites in Si₃N₄. Where we compared them, HSE06's gaps of such cells lay from about 1.5 eV under measured ones (SiO₂ and AlN) to about 1 over (Nb₂O₅), so whether a level near an edge is in a real film's gap isn't settled.", "check_against_measurements": "We found no measured level of an identified defect in an amorphous nitride. In HSE06, eleven vertical levels in amorphous oxides were 0.9 eV from measured absorption, photoemission and detrapping energies (root mean square), which misses our bar of 0.6, though an absorption also has the attraction that these leave out. The error in a change was 1.2 eV, against 2.1 for predicting none. HSE06's thermodynamic levels in two silicate glasses failed against redox potentials in melts: under 80% of pairs were in order, and changes were worse than predicting none. A melt compensates each charge and these cells don't, and the errors follow the defect's charge, by about 1 eV for each unit.", "definitions": "A level is the Fermi level at which two relaxed charges are equal in energy, whatever barrier lies between them. A vertical level keeps the atoms of its first charge, and has no attraction between electron and hole. Each method's edges are its own highest filled and lowest empty levels of the same cell with nothing added. They can be tail states, and they and the film's own traps can lie on the miscoordinated atoms that a fast quench leaves. U is the level at which a charge gains an electron less that at which it loses one. It is given only at sites where every carrier is on or beside the defect, and the spin on the Li changes in both steps with no bond between anions made or broken, so its mean needn't be the difference of the mean levels. A carrier counts as spread if under about half of it lies in a sphere of 15 atoms' volume. So small a cell can't hold a shallow, hydrogen-like state. A state with no unpaired electron is spin-restricted. Each method has its own state of each charge, which is the lowest that it found, except that one with a spread carrier has to be 0.7 eV lower to count, and one with a carrier trapped elsewhere 0.5 eV. Charges that weren't tried can be lower, as the film itself can trap further carriers. A bond is any contact within 0.45 Å of the covalent radii's sum that no third atom bridges at over 80°. Formation energies have the Fermi level at the method's own valence edge, and exchange atoms with bcc Li. They leave out what the glass itself gained, where undoing the defect shows a gain. If the Li held all the change, its formal valence would be the charge.", "charges_tried": ["+1", "0"], "sites": 6, "levels": [{"charges": "+1/0", "above_valence_edge_in_hse06_ev": {"mean": 2.99, "standard_deviation": 0.29, "sites": 6}, "below_conduction_edge_in_hse06_ev": {"mean": 0.53, "standard_deviation": 0.24, "sites": 6}, "above_valence_edge_by_site_in_hse06_ev": [2.97, 3.07, 2.75, 3.44, 2.61, 3.08], "above_valence_edge_in_r2scan_ev": {"mean": 2.34, "standard_deviation": 0.28, "sites": 6}, "notes_on_hse06": ["At all 6 sites a carrier lies mainly on the film's atoms beyond the defect's first neighbours at charge 0, in a trap that the film has anyway or that the defect made."]}], "states_in_hse06": [{"charge": "+1", "sites_where_it_is_the_lowest_of_the_charges_tried_somewhere_in_the_gap": 6, "sites_by_unpaired_electrons": {"0": 6}, "bonds_of_the_added_Li": {"N": {"mean_number": 3.7, "mean_length_angstrom": 2.1}, "Al": {"mean_number": 1.3, "mean_length_angstrom": 2.65}}, "formation_energy_in_r2scan_ev": {"mean": -1.52, "standard_deviation": 0.6, "sites": 6}}, {"charge": "0", "sites_by_where_its_carriers_lie": {"some trapped elsewhere in the film": 6}, "sites_where_it_is_the_lowest_of_the_charges_tried_somewhere_in_the_gap": 6, "sites_by_unpaired_electrons": {"1": 6}, "sites_by_element_with_most_spin": {"Al": 6}, "spin_on_the_added_Li_where_the_state_has_unpaired_electrons": {"mean": 0.02, "standard_deviation": 0.04, "sites": 6}, "bonds_of_the_added_Li": {"N": {"mean_number": 4.0, "mean_length_angstrom": 2.12}, "Al": {"mean_number": 0.8, "mean_length_angstrom": 2.68}}, "formation_energy_in_r2scan_ev": {"mean": 0.82, "standard_deviation": 0.79, "sites": 6}}], "film": {"cells": 6, "atoms_in_a_cell": {"Al": 54, "N": 54}, "atoms_of_all_its_cells_by_number_of_bonds_in_r2scan": {"Al": {"3": 6, "4": 301, "5": 17}, "N": {"3": 14, "4": 291, "5": 19}}, "density_in_r2scan_rvv10_g_per_cm3": 3.12, "static_dielectric_constant_in_r2scan": 9.81, "electronic_dielectric_constant_in_r2scan": 4.37, "gap_in_hse06_ev": 3.52, "gap_in_r2scan_ev": 2.77, "cells_found_to_trap_one_hole_stably_with_nothing_added_in_hse06": "6 of 6", "level_of_that_hole_above_valence_edge_in_hse06_ev": {"mean": 0.6, "standard_deviation": 0.09, "sites": 6}, "cells_found_to_trap_one_electron_stably_with_nothing_added_in_hse06": "5 of 6", "level_of_that_electron_above_valence_edge_in_hse06_ev": {"mean": 3.32, "standard_deviation": 0.23, "sites": 6}}, "run_times": ["a batch of r²SCAN relaxations in our DFT code, 49 runs (108 to 109 atoms): 9 to 370 s each on 16 vCPUs (AMD EPYC, Intel Xeon).", "a batch of r²SCAN single points in our DFT code, 6 runs (108 atoms): 7 to 10 s each on 16 vCPUs (AMD EPYC).", "a batch of HSE06 relaxations in our DFT code, 24 runs (108 to 109 atoms): 29 to 425 s each on 16 vCPUs (AMD EPYC).", "a batch of HSE06 single points in our DFT code, 6 runs (108 atoms): 16 to 23 s each on 16 vCPUs (AMD EPYC)."]}